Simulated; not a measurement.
{"formula": "CsTl2OsCl8", "space_group": "P2/m", "property": "effective masses", "method": {"name": "r²SCAN+rVV10 without spin–orbit coupling or phonons, as the bare bands' conductivity masses, averaged over each edge's carriers at 300 K", "program": "The DFT code and BoltzTraP2 26.3.1"}, "notes": ["A carrier's mass is the harmonic mean over directions.", "The distance to the next band is the least at one k-point, among the states within 0.1 eV of the edge.", "Spin–orbit coupling on its heavy atoms can change the masses markedly.", "The moments are held in their order, which a real crystal may have lost at 300 K. Another order, even of nearly the same energy, can halve or double a heavy mass.", "Values are capped at 50 mₑ. A heavier mass is only rough, and the interpolation's noise can make it far too light.", "The remaining notes are on the crystal's structure and ground state.", "The ground state's two gaps alone don't show whether spin–orbit coupling has inverted the bands.", "Without a U, the gap in r²SCAN+rVV10 of a compound with moments on an open d shell can be several times too narrow.", "With spin–orbit coupling a gap in r²SCAN+rVV10 is usually too narrow, unless the bands are inverted, so it needn't be nearer the real one than the gap without.", "The magnetic orders were compared without spin–orbit coupling, which is strong on Os, and can change which is lowest.", "r²SCAN+rVV10 can choose the wrong magnetic order, or give one to a crystal that really has none."], "caution": "Some of these results are doubtful; see the notes after them.", "structure": {"cell": {"a": 5.835, "b": 9.539, "c": 6.924, "beta": 111.78}, "sites": [["Cs", "1a", 0, 0, 0], ["Tl", "2l", 0.5, 0.2362, 0.5], ["Os", "1b", 0, 0.5, 0], ["Cl", "2m", 0.3573, 0, 0.695], ["Cl", "2n", 0.4142, 0.5, 0.1992], ["Cl", "4o", 0.0581, 0.3277, 0.7856]], "relaxed_in": "r²SCAN+rVV10", "starting_structure": "a calculated one from the Alexandria database"}, "values": {"electron_mass_mₑ": 4.3, "electron_masses_by_direction_mₑ": {"along c": 1.6, "normal to the bc plane": 22, "along b": "over 50"}, "electron_density_of_states_mass_mₑ": 4.7, "effective_density_of_conduction_states_at_300_K_per_cm3": 2.5e+20, "distance_to_the_next_conduction_band_of_its_spin_eV": 0.03, "hole_mass_mₑ": 1.2, "hole_masses_by_direction_mₑ": {"at 6° from [101]": 0.71, "along b": 1.0, "at 4° from [10−1]": 7.2}, "hole_density_of_states_mass_mₑ": 2.6, "effective_density_of_valence_states_at_300_K_per_cm3": 1e+20, "distance_to_the_next_valence_band_of_its_spin_eV": 0.07}, "ground_state": {"method": "r²SCAN+rVV10", "program": "dft", "energy_above_hull_meV_per_atom": 97, "magnetic_order": "antiferromagnetic"}, "notes_on_the_results": {"notes": ["Electrons: 1.55 mₑ along c, 22.4 normal to the bc plane and 65 along b, with a harmonic mean of 4.27. Their density-of-states mass, with all bands and valleys, is 4.67 mₑ. At the edge's own wavevector, the next band of its spin lies 0.10 eV higher. Among the states within 0.1 eV of the edge, that vertical distance falls to about 0.03 eV.", "HSE06 puts a band edge in another valley, so the masses may differ from these.", "The gap of these bands, 0.36 eV, is well under HSE06's, 0.86, so their edges may be other states than the real ones, or have other shapes.", "The magnetic cell is twice as large as the crystal's primitive cell. That folds the bands, so the next band can be the same one, brought from another wavevector."], "on_the_method": {"known_error": "We have no test on magnets or on bands as narrow as its electrons', whose masses depend strongly on the functional, and whose real carriers often hop as small polarons."}}, "run_times": {"this_property": ["r²SCAN+rVV10 single point with band energies, 5 runs (24 atoms, 60 k-points, spin-polarised): from 67 s (bands at 32 k-points) to 4.7 min (bands at 261 k-points) on 16 vCPUs (Intel Xeon), summing to 13 min.", "BoltzTraP2, band interpolation and Boltzmann transport (24 atoms, 12 bands, 476 irreducible k-points): 6 s on 4 vCPUs (AMD EPYC).", "Together these used 3.4 vCPU-hours."]}}